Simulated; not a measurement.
{"formula": "FeSn3Te", "space_group": "Pm-3m", "property": "Mössbauer parameters", "of": {"nucleus": "57Fe"}, "method": {"name": "r²SCAN+rVV10", "program": "dft", "known_error": "In our tests its isomer shifts missed 37 measured ones by 0.07 mm/s on average, and its splittings were typically a quarter off, but far more in FeSi, FeP and FeSe and where d orbitals are nearly degenerate."}, "notes": ["The parameters are for atoms at rest. Velocities are for the γ ray of 14.41 keV.", "The isomer shift is against α-iron, at room temperature, from the density at the nucleus by a straight line that is fitted to the measured shifts of 37 sites.", "The values leave out spin–orbit coupling.", "The remaining notes are on the crystal's structure and ground state.", "r²SCAN puts the magnetic metals Cr, Fe and Co too low in energy beside many of their compounds, so this crystal's energy above the hull may be too high."], "caution": "The crystal's structure or ground state is in some doubt; see the notes after the results.", "structure": {"cell": {"a": 4.952}, "sites": [["Fe", "1a", 0, 0, 0], ["Sn", "3d", 0.5, 0, 0], ["Te", "1b", 0.5, 0.5, 0.5]], "relaxed_in": "r²SCAN+rVV10", "starting_structure": "a calculated one from the Alexandria database"}, "values": {"sites": {"Fe": {"isomer_shift_mm_per_s": 0.22, "quadrupole_splitting_mm_per_s": 0}}}, "ground_state": {"method": "r²SCAN+rVV10", "program": "dft", "energy_above_hull_meV_per_atom": 182, "magnetic_order": "none"}, "notes_on_the_results": {"notes": ["By Löwdin's projections, Fe's d orbitals hold 7.19 electrons. These counts move charge from anions to cations, so they compare only between sites with like neighbours, and to about 0.03 electron.", "The remaining notes are on the crystal's structure and ground state.", "In r²SCAN+rVV10, a gap as narrow as this crystal's is often half the real one, or less."]}, "run_times": {"this_property": ["r²SCAN+rVV10 single point with electric field gradients (5 atoms, 686 k-points): 10 s on 4 vCPUs (AMD EPYC).", "r²SCAN+rVV10 single point (5 atoms, 686 k-points): 13 s on 4 vCPUs (AMD EPYC).", "Together these used 92 vCPU-seconds."]}}